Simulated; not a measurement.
{"film": "TiSi2", "face": "C49-TiSi₂(021)", "precursor": "Ti(N(CH3)2)2Cl2", "co_reactants": ["SiH2I2"], "about": "A calculated cycle of thermal atomic layer deposition (ALD), in growth on one face of the film itself, so it says nothing of nucleation on another material. Its values are calculated, and use a measurement only where they say so. The precursor and the process may never have been tried, and volatility wasn't calculated. * marks an adsorbed species, (g) a gas and (s) a solid. Formulas show which atoms are joined, and no multiple bonds.", "caveat": "In rev-vdW-DF2's tests of this slab with Cl, CO and an adatom, a finer k-mesh than the energies' moved an energy of adsorption by up to 0.010 eV (0.7%), a wider cell (where the site was the same) by 0.01 eV (0.8%), and more held layers by 0.04 eV (3.3%), where the percentages are of those energies' mean size. By rev-vdW-DF2's static energies this ending would take up more Si even at the film's Si-poor limit, so a lone fragment here binds to a face that would probably be partly covered. The solid TiSi2 of a cycle's reactions is the usual form, against which this one's static energy is -0.015 eV an atom in rev-vdW-DF2. The film is taken to be this form of the crystal, though it may grow in another, or be amorphous.", "series": ["Thermal ALD on C49-TiSi₂(021) with SiH2I2, in which the metal's precursor changes", "Thermal ALD on C49-TiSi₂(021) from Ti(N(CH3)2)2Cl2, in which the co-reactant changes", "Thermal ALD from Ti(N(CH3)2)2Cl2 and SiH2I2, in which the film or its face changes"], "conditions": "Ti(N(CH3)2)2Cl2 at 10 Pa for 2 s, then SiH2I2 at 100 Pa for 10 s, each followed by 5 s in vacuum.", "method": {"slab": "The slab was cut from the crystal at rev-vdW-DF2's lattice (a = 3.537, b = 13.585, c = 3.572 Å), and is 8.6 Å thick, with its lowest 56% of atoms held and Si outermost. In rev-vdW-DF2 it had the lowest surface energy, by only 0.1%, of 34 endings of 9 low-index faces that aren't polar, each in its smallest cell, at chemical potentials midway between those of the film's equilibria with its two neighbouring solids.", "dft": "Plane-wave PAW DFT in our DFT code. Each adsorbed fragment and each step was calculated alone on a slab about 11 to 14 Å wide. Learned potentials proposed poses and paths, and rev-vdW-DF2 gave the structures and the adsorbates' harmonic vibrations. r²SCAN+rVV10, optB88-vdW and RPBE are single points on those. optB88-vdW is close kin to rev-vdW-DF2, so their agreement shows little. RPBE has no dispersion, and can leave a molecule unbound on those structures, which acts as a false barrier to its landing, so its kinetics means little for bulky precursors.", "network": "The steps were listed by rule: the loss of each ligand, the scissions of small fragments, chosen transfers of H and of ligands, and the ways to volatile products. A step outside that list may be faster. A metal complex or silane that any of our cycles doses is taken only in the pose in which it lands, even where a step makes it on the face. Some have a form that is lower by 0.2 to about 2 eV, so such a step can be far too slow. A larger ligand breaks down only by the one or two routes that a rough search with the learned potential PET-MAD found easiest, and takes H in one order. That choice matters: for one Ru precursor, adding other cycles' carbon fragments cut the growth 7 to 600 times, and the precursor's own deposition thousands of times.", "rates": "Harmonic transition-state theory, on the adsorbates' own modes less a saddle's lowest, with those under 50 cm⁻¹ raised to that, and ideal gases with their full entropy. There's no tunnelling, and equivalent paths count once. Diffusion and a molecule's landing in its adsorbed state are assumed to have no barrier. An atom joins or leaves a solid, with no barrier, as a bare adatom. On a flat face a lone one usually lies well above the solid, so the last ligand may leave more easily at a real step or island. A metal atom can also do so with one of the face's O, as at a kink, and in a further run with one halogen. Either can give etching, which may or may not be real. Where DFT's layers of a compound film's own elements, or of Al or Zn, gather into islands, atoms also pass straight between those and the solids, which can speed etching as well as growth, though a step's values are a lone adatom's. Other atoms first have to leave theirs.", "simulation": "Our own mean-field rate equations, with 15 sites a nm² and nothing fitted to measurements, ran from the clean face for up to 100 cycles. Residues can go on building up for thousands, so even a growth that isn't marked as still changing may later fall, or stop. By-products never return, one with a metal, Si or B but no C or H leaves no faster than its vapour pressure in that functional allows (where it isn't also a reactant, and the calculated solids and 100 Pa of O2 can make it up; RPBE's is often many powers of ten above the others', and can give false etching), and the face keeps its structure. In a cycle, residues stay on top and block the face, and a solid that their chemical potentials favour is only noted. The precursor was also run by itself, on the steps that all its cycles on this face share, and once more with its metal's carbides, nitrides, oxides and phosphides free to grow and one atomic layer of the film within reach. Any carbon of its own can also become graphite, with no barrier, in a third such run, and in no other. In those three its own O, and its N except on a nitride, are crowded as its other fragments are. No other solid has a surface of its own, so the model can miss the growth of an oxide that ends a real window. The cycles ended sooner only where they repeated exactly, or were very slow to integrate. Any others are marked as still changing if their deposit varied by over 5% plus 0.005 atoms a nm² in the last 30, unless they swing. A swing's mean can depend on the time steps. The metal and each calculated compound of the film's two elements can grow, with no barrier to nucleation or to mixing, though a bare metal atom reaches a compound only through its pure solid, and one atomic layer of the earlier film can react in each cycle, or in the whole of a reactant's run by itself. Many windows rest on that depth. Si or B that nothing takes up stays adsorbed, so its dose limits itself by assumption. Bare foreign adatoms that are under 1e-20 a site name no solid, unless the face also holds islands of them, or bare carbon chains. A gas whose solids weren't calculated is assumed to have another halide's vapour pressure: TiI3 takes TiBr3's and TiI4 takes TiBr4's. In rev-vdW-DF2 at 300 °C, 37 pairs of one metal's like chlorides, bromides and iodides, of which at least one was under 100 Pa, differed by a mean 0.8 powers of ten (6% of the free energy of vaporisation), and Mo's and Rh's fluorides by up to 4.", "crowding": "A fragment's binding weakens as in DFT's layers of it, or of one with the same two or more atoms other than H, and steeply beyond the densest, which a small cell can make too sharp for a large ligand. Any other, and NH3, is raised by the layer's spreading pressure times its van der Waals footprint, and if it's volatile by at most its binding. Any attraction in DFT's layers is left out, unless single atoms gather into islands. A gas with a calculated vapour pressure counts as volatile above 1e-4 Pa, a sharp switch that can itself start or stop the growth. Only this cycle's own layers lend their curves, so another cycle on this face may crowd the same fragment differently. A molecule that may lie on top of the layer takes almost no room, so one that evaporates slowly can pile up past a layer. A metal complex's saddle is raised as its reactants are, and any other by the mean of its two sides. There are no hydrogen bonds between unlike species, so NH3 and H2O are hindered too much. In 5678 of our rev-vdW-DF2 calculations of a fragment or a saddle in a layer of another, made after this rule was chosen, the mean rise was 0.52 eV, and 0.80 eV by this rule, whose mean error was 0.50 eV (77% of the rises' mean size). 40% of those layers were of O, CO, Cl or F, and 75% on pure metals. A full layer can jam, since a step's products need their whole size in it, which can give a false lack of growth. Growth can be very sensitive to those sizes: making one residue 7% smaller cut one cycle's a hundredfold, and giving fragments that differ only in H their own sizes, in place of one, moved some onsets by over 200 K, in several functionals alike. The model also assumes that H crowds only H, that bare metal atoms crowd only each other, that a co-reactant's own O, N, halogen, Si, B, Al or Zn species crowd only each other (but for O beside a halide or oxide precursor), and that all the rest crowd each other. In DFT's layers those groups do crowd each other. The assumption stands in for a real layer's defects and for reactions on top of it, so the groups' amounts can add up to more than a real face holds. One further run has a single group. Where a layer was calculated in two cells, and its lone fragment binds more strongly in the wider one than in the narrower, that gain is left out, as is any smaller repulsion."}, "checks_against_measurements": ["This model missed our pass mark against published processes (70% of each outcome right, and temperatures within 50 K, better than guessing their median and 75% in order). So did an earlier version, whose cases guided its changes. It ran at its own doses, on flat faces, and is fitted to no case, but wasn't built blind to any. Growth counted, self-limited or not, at any temperature that the paper tried, unless one foreign solid stayed favoured. The figures are rev-vdW-DF2's. Its new cases are too few for a pass. Of 6 processes that grew the metal, it grew it in 3, but all of those are just old cases with one more dose. In 6 that grew an oxide or a nitride, it grew no metal, but nothing else either. For 7 precursors, its temperatures of decomposition were a mean 219 K from the published ones (42% of the absolute temperature; +162 K with its sign), or 120 K (23%; +40 K) if their carbon can become graphite, against 85 K for guessing their median. Many of the published ones are only upper bounds, and one is disputed. On the old cases, which are no test of the changes, it grew the metal in 19 of the 24 that did (RPBE in 4, and rev-vdW-DF2 in 2 if every adsorbate crowds every other), and wrongly in 3 of the 11 that didn't. It was off by 78 K (16%; +58 K) in 18 lowest reported temperatures of growth, against 47 K for guessing, and by 267 K (50%; +255 K) in 8 of decomposition, or 126 K (24%; +37 K) with graphite, against 86 K. Temperatures outside 50 to 650 °C count as those ends, and without graphite 9 of the 15 precursors didn't decompose below 650 °C. Most of the processes that grew the metal burn the ligands of Ru, Rh or Ir, and none confirms the model's growth from a chloride, or of a silicide or an aluminide.", "The model also missed our pass mark on published processes for Co, Cu, Ni, Pt, W and four nitrides, with no silicide or aluminide among them. They were listed beforehand, but the model was then changed after runs on closely related cycles, and a few weren't calculated. In rev-vdW-DF2 it grew the metal in 13 of 15 that did (7 if every adsorbate crowds every other, and 4 in RPBE), though two of those were only a Cu precursor's own decomposition. The count stayed at 13 until more of nitrogen's steps were added, which made it 14, but that came after these results had been seen, so the gain is no test. It grew the metal in just 2 of 12 more that had been set aside as poorer tests. It grew a conducting nitride in 2 of 10 that did, and only from 450 °C. Of 28 that gave an oxide, another nitride or nothing, it wrongly grew the conductor in 11 (4 with that crowding), and nothing in 14. With O₂ or O₃ as the only co-reactant, all 12 processes of Co, Cu, Ni and W really gave oxides, but it gave the metal in 7. It was off by a mean 122 K (23% of the absolute temperature; +89 K with its sign) in 11 lowest reported temperatures of growth, most of all on the nitrides, against 79 K for guessing their median. In 11 temperatures of decomposition, many only bounds and none on Cu or Ni, it was off by 264 K (51%; +264 K), or 135 K (26%; +84 K) with graphite, against 66 K. Those figures count as 650 °C the 2 that didn't grow below that, and the 7 that didn't decompose (1 with graphite).", "Against the tabulated enthalpies of 26 whole reactions of 12 precursors (halides, carbonyls and RuO₄), for each molecule of precursor, the mean absolute error was 1.57 eV (47% of the mean size) in rev-vdW-DF2, 1.59 (47%) in r²SCAN+rVV10, 1.94 (57%) in optB88-vdW and 1.76 (52%) in RPBE. Every one was too far uphill in every method, so the methods' spread doesn't show this error. VASP repeated three of them in all but RPBE, and was a further 0.05 to 0.36 eV uphill (2% to 13% of the error). In rev-vdW-DF2, 93 differences between them of over 0.3 eV (5.1 on average) were 15% off, and 95% had the right sign. So rev-vdW-DF2 missed our pass mark (0.5 eV and 15%). For 3 that burn two precursors' ligands, the mean absolute error was 5.53 eV (8.9% of the mean size) in rev-vdW-DF2, 4.46 (7.1%) in r²SCAN+rVV10, 5.67 (9.1%) in optB88-vdW and 4.88 (7.8%) in RPBE. So rev-vdW-DF2 missed our pass mark (the same).", "Against 15 barriers of small molecules on Ru, Rh, Ir and NiAl, derived from measurements (three are those of functionals that match molecular beams, one of them RPBE), the mean absolute error was 0.41 eV (46% of the mean size) in rev-vdW-DF2, 0.50 (55%) in r²SCAN+rVV10, 0.35 (39%) in optB88-vdW and 0.16 (18%) in RPBE. On average rev-vdW-DF2 put the 7 from the gas 0.56 eV (77%) too low, the 5 splittings on the surface 0.29 eV (31%) too low and the 3 recombinations 0.28 eV (22%) too high. In rev-vdW-DF2, 29 differences between them of over 0.2 eV (0.87 on average) were 58% off, and 86% had the right sign. So rev-vdW-DF2 missed our pass mark (0.2 eV and 25%, with differences under 50% off and 85% right in sign). RPBE met it. Trends between faces are barely tested. No measured case had a halogen, a precursor or a large ligand, or was on Mo or a silicide.", "Against 9 binding energies of H, O and small molecules on Ru, Rh and Ir, derived from measurements, the mean absolute error was 0.33 eV (29% of the mean size) in rev-vdW-DF2, 0.49 (43%) in r²SCAN+rVV10, 0.33 (29%) in optB88-vdW and 0.29 (25%) in RPBE. In rev-vdW-DF2, all of them were too strong. RPBE's error is mostly that of NH₃ and two alkanes, which it binds too weakly or not at all. In rev-vdW-DF2, 7 differences between them of over 0.2 eV (0.61 on average) were 25% off, and 100% had the right sign. So rev-vdW-DF2 missed our pass mark (0.2 eV and 25%, with differences under 50% off and 85% right in sign). Trends between faces are barely tested. No measured case had a halogen, a precursor or a large ligand, or was on Mo or a compound."], "this_network": {"fragments": 103, "steps": {"with a saddle": 158, "with no saddle on their lowest proposed path": 5, "with an estimated top": 4, "dropped, since a fragment of theirs falls apart by itself": 2}, "layers": 19}, "how_steps_are_given": "Each functional's list is the reaction energy and the barrier (electronic, in eV), and log10 of the rate constant per second at 200, 300 and 400 °C. All are for the bare face, and count from reactants that lie apart, so crowding changes them. A rate is the constant times each reactant's coverage, and a landing's is for one site at its dose's pressure. The bonds and the prefactor are rev-vdW-DF2's, and the prefactor goes with the electronic barrier at 300 °C. The lists of fastest steps rank only scissions, chosen transfers and desorption, and not additions or most other reverse steps, which may be faster.", "cycle": {"simulation": "rev-vdW-DF2's at 400 °C", "outcome": "no growth of TiSi2, with solid Si3N4 favoured; the precursor by itself deposits more if its residues can form TiC", "route": "A closed route for one unit of film, which doesn't run at any useful rate. It's pieced together from the commonest steps in any of that simulation's cycles, with a preference for taking up a co-reactant and for ordinary by-products.", "net": {"reaction": "Ti(N(CH3)2)2Cl2(g) + 3 SiH2I2(g) → TiSi2(s) + 2 CH3NCH2(g) + SiCl2(g) + H2(g) + 6 HI(g)", "electronic energy, and free energy at 200, 300 and 400 °C with each gas at 1 bar, in eV": {"rev-vdW-DF2": [7.9, 3.57, 2.8, 2.03], "r²SCAN+rVV10": [8.93, 4.6, 3.83, 3.07], "optB88-vdW": [8.51, 4.18, 3.41, 2.65], "RPBE": [7.63, 3.29, 2.53, 1.76]}, "agreement": "The functionals agree on the sign at 300 °C, where they differ by up to 1.30 eV, or 41% of its mean size.", "by_other_methods": {"about": "Enthalpy at 298 K, partly from measurement. The gases and the solid's free atoms are in each method, in Gaussians, with rev-vdW-DF2's vibrations. The atoms condense by their elements' measured enthalpies of sublimation (CRC Handbook, 2000), and a compound forms from its elements in rev-vdW-DF2. It has no spin–orbit coupling, whose lowering of a heavy atom would put deposition further downhill. No rate or simulation uses it. Against the tabulated enthalpies of 12 reductions of gaseous halides and oxides by H₂, the mean absolute error was 0.46 eV (20% of the mean size) in ωB97M-V, 0.55 (23%) in ωB97M(2) and 0.35 (15%) in CCSD(T). So ωB97M-V missed our pass mark (0.5 eV and 15%). On the 26 reactions by which the slabs' methods were checked, the mean absolute error was 0.72 eV (21% of the mean size) in ωB97M-V, 0.85 (25%) in ωB97M(2) and 0.32 (9.4%) in CCSD(T). On the 3 that burn ligands, the mean absolute error was 1.68 eV (2.7% of the mean size) in ωB97M-V, 1.68 (2.7%) in ωB97M(2) and 0.32 (2.1%) in CCSD(T) (on the 1 that gave a value). No scored case had Rh or Ir.", "enthalpy_at_25_°C_eV": {"CCSD(T)": 7.21, "ωB97M-V": 6.67, "ωB97M(2)": 7.31}}}, "doses": [{"dose": "Ti(N(CH3)2)2Cl2", "sum": "Ti(N(CH3)2)2Cl2(g) + 3 Si* → TiSi2(s) + 2 CH3NCH2(g) + SiCl2(g) + H2(g)", "steps": [{"step": "Ti(N(CH3)2)2Cl2(g) → Ti(N(CH3)2)2Cl2*", "rev-vdW-DF2": [-1.69, 0.0, 3.7, 3.7, 3.7], "r²SCAN+rVV10": [-1.89, 0.0, 3.7, 3.7, 3.7], "optB88-vdW": [-1.66, 0.0, 3.7, 3.7, 3.7], "RPBE": [0.32, 0.32, -8.6, -7.8, -7.1]}, {"step": "Ti(N(CH3)2)2Cl2* → Ti(N(CH3)2)2Cl* + Cl*", "note": "Its lowest proposed path had no saddle. Any further barrier is the height of a pose on that path over the lowest one.", "rev-vdW-DF2": [-0.4, 10.8, 11.0, 11.2], "r²SCAN+rVV10": [-0.47, 0.03, 11.9, 11.9, 12.0], "optB88-vdW": [-0.37, 10.8, 11.0, 11.2], "RPBE": [-0.34, 0.27, 9.3, 9.8, 10.2], "log10_prefactor": 12.2}, {"step": "Ti(N(CH3)2)2Cl* → Ti(N(CH3)2)Cl* + N(CH3)2*", "rev-vdW-DF2": [-0.55, 0.1, 12.1, 12.3, 12.4], "r²SCAN+rVV10": [-0.56, 0.1, 12.0, 12.2, 12.3], "optB88-vdW": [-0.48, 0.1, 12.0, 12.2, 12.3], "RPBE": [-0.43, 0.02, 12.8, 12.9, 12.9], "bonds_at_the_saddle": "Ti–N 2.88 Å", "log10_prefactor": 13.1}, {"step": "Ti(N(CH3)2)Cl* → TiCl* + N(CH3)2*", "rev-vdW-DF2": [-0.22, 0.29, 10.2, 10.7, 11.1], "r²SCAN+rVV10": [-0.21, 0.31, 9.9, 10.5, 10.9], "optB88-vdW": [-0.2, 0.27, 10.4, 10.9, 11.2], "RPBE": [-0.23, 0.0, 13.0, 13.1, 13.1], "bonds_at_the_saddle": "Ti–N 3.05 Å", "log10_prefactor": 13.3}, {"step": "N(CH3)2* → CH3NCH2* + H*", "times": "2", "rev-vdW-DF2": [0.35, 1.37, -0.1, 2.2, 3.8], "r²SCAN+rVV10": [0.28, 1.45, -0.9, 1.5, 3.2], "optB88-vdW": [0.37, 1.43, -0.6, 1.8, 3.4], "RPBE": [0.43, 1.5, -1.4, 1.1, 2.9], "bonds_at_the_saddle": "C–H 1.55 Å", "log10_prefactor": 14.3}, {"step": "CH3NCH2* → CH3NCH2(g)", "times": "2", "rev-vdW-DF2": [1.69, 1.69, 0.9, 3.8, 5.9], "r²SCAN+rVV10": [1.88, 1.88, -1.1, 2.2, 4.5], "optB88-vdW": [1.67, 1.67, 1.1, 4.0, 6.1], "RPBE": [0.7, 0.7, 11.4, 12.5, 13.1], "log10_prefactor": 18.7}, {"step": "TiCl* → Ti* + Cl*", "rev-vdW-DF2": [0.67, 1.21, -0.9, 1.4, 2.9], "r²SCAN+rVV10": [0.66, 1.35, -2.4, 0.1, 1.9], "optB88-vdW": [0.74, 1.2, -0.8, 1.4, 3.0], "RPBE": [0.89, 1.53, -4.3, -1.5, 0.5], "bonds_at_the_saddle": "Ti–Cl 2.95 Å", "log10_prefactor": 12.0}, {"step": "Cl* + Si* → SiCl*", "rev-vdW-DF2": [0.18, 0.89, 3.2, 4.9, 6.0], "r²SCAN+rVV10": [0.22, 1.03, 1.7, 3.6, 4.9], "optB88-vdW": [0.23, 0.97, 2.3, 4.1, 5.4], "RPBE": [-0.05, 0.72, 5.0, 6.3, 7.2], "bonds_at_the_saddle": "Si–Cl 2.57 Å", "log10_prefactor": 12.7}, {"step": "SiCl* + Cl* → SiCl2*", "rev-vdW-DF2": [0.72, 1.12, 0.7, 2.8, 4.3], "r²SCAN+rVV10": [0.73, 1.32, -1.5, 1.0, 2.7], "optB88-vdW": [0.6, 1.06, 1.4, 3.3, 4.7], "RPBE": [0.56, 1.22, -0.4, 1.9, 3.5], "bonds_at_the_saddle": "Si–Cl 2.38 Å", "log10_prefactor": 12.6}, {"step": "SiCl2* → SiCl2(g)", "rev-vdW-DF2": [2.13, 2.13, -4.8, -1.1, 1.5], "r²SCAN+rVV10": [2.53, 2.53, -9.1, -4.6, -1.5], "optB88-vdW": [2.08, 2.08, -4.3, -0.7, 1.9], "RPBE": [1.49, 1.49, 2.0, 4.5, 6.3], "log10_prefactor": 17.6}, {"step": "2 H* → H2*", "note": "Its top is the highest of several saddles.", "rev-vdW-DF2": [0.77, 0.95, 3.6, 5.5, 6.8], "r²SCAN+rVV10": [0.99, 1.16, 1.5, 3.7, 5.3], "optB88-vdW": [0.72, 0.92, 4.0, 5.9, 7.1], "RPBE": [0.57, 0.84, 4.9, 6.5, 7.7], "bonds_at_the_saddle": "H–H 0.77 Å", "log10_prefactor": 13.9}, {"step": "H2* → H2(g)", "rev-vdW-DF2": [0.05, 0.05, 11.1, 11.0, 11.0], "r²SCAN+rVV10": [0.04, 0.04, 11.2, 11.1, 11.0], "optB88-vdW": [0.06, 0.06, 11.0, 10.9, 10.9], "RPBE": [-0.01, 0.0, 11.7, 11.5, 11.4], "log10_prefactor": 11.5}, {"step": "Ti* → Ti(s)", "reaction_energy_eV": {"rev-vdW-DF2": 0.47, "r²SCAN+rVV10": 0.6, "optB88-vdW": 0.43, "RPBE": 0.49}}, {"step": "1/2 Ti(s) + Si* → 1/2 TiSi2(s)", "times": "2", "reaction_energy_eV": {"rev-vdW-DF2": -0.81, "r²SCAN+rVV10": -0.82, "optB88-vdW": -0.71, "RPBE": -0.78}}]}, {"dose": "SiH2I2", "sum": "3 SiH2I2(g) → 6 HI(g) + 3 Si*", "steps": [{"step": "SiH2I2(g) → SiH2I2*", "times": "3", "rev-vdW-DF2": [-0.49, 0.0, 4.7, 4.6, 4.4], "r²SCAN+rVV10": [-0.49, 0.0, 4.7, 4.6, 4.4], "optB88-vdW": [-0.59, 0.0, 4.7, 4.6, 4.6], "RPBE": [0.23, 0.23, -2.1, -1.5, -1.0]}, {"step": "SiH2I2* → SiHI2* + H*", "times": "3", "note": "In DFT further bonds parted beyond its top.", "rev-vdW-DF2": [-1.32, 0.16, 10.9, 11.2, 11.3], "r²SCAN+rVV10": [-1.37, 0.19, 10.5, 10.8, 11.0], "optB88-vdW": [-1.08, 0.25, 9.9, 10.3, 10.6], "RPBE": [-0.43, 0.4, 8.4, 9.0, 9.5], "bonds_at_the_saddle": "Si–H 1.57 Å", "log10_prefactor": 12.5}, {"step": "SiHI2* → SiHI* + I*", "times": "3", "rev-vdW-DF2": [-0.5, 0.09, 11.4, 11.6, 11.7], "r²SCAN+rVV10": [-0.71, 0.06, 11.8, 11.9, 11.9], "optB88-vdW": [-0.54, 0.02, 12.2, 12.2, 12.3], "RPBE": [-0.98, 0.02, 12.2, 12.2, 12.2], "bonds_at_the_saddle": "Si–I 3.54 Å", "log10_prefactor": 12.4}, {"step": "SiHI* → SiI* + H*", "times": "3", "rev-vdW-DF2": [-0.48, 0.24, 11.2, 11.5, 11.8], "r²SCAN+rVV10": [-0.5, 0.36, 9.9, 10.5, 10.9], "optB88-vdW": [-0.37, 0.36, 9.9, 10.5, 10.9], "RPBE": [-0.46, 0.29, 10.7, 11.2, 11.5], "bonds_at_the_saddle": "Si–H 2.15 Å", "log10_prefactor": 13.7}, {"step": "SiI* → Si* + I*", "times": "3", "rev-vdW-DF2": [-0.3, 0.41, 8.1, 8.8, 9.4], "r²SCAN+rVV10": [-0.35, 0.48, 7.4, 8.2, 8.9], "optB88-vdW": [-0.33, 0.43, 7.8, 8.6, 9.2], "RPBE": [-0.04, 0.48, 7.3, 8.2, 8.8], "bonds_at_the_saddle": "Si–I 3.19 Å", "log10_prefactor": 12.4}, {"step": "H* + I* → HI*", "times": "6", "rev-vdW-DF2": [1.84, 1.86, -5.7, -2.2, 0.2], "r²SCAN+rVV10": [2.05, 2.08, -8.0, -4.1, -1.4], "optB88-vdW": [1.78, 1.8, -5.0, -1.7, 0.7], "RPBE": [1.52, 1.54, -2.2, 0.7, 2.7], "bonds_at_the_saddle": "I–H 1.65 Å", "log10_prefactor": 14.2}, {"step": "HI* → HI(g)", "times": "6", "rev-vdW-DF2": [0.26, 0.26, 11.8, 12.1, 12.3], "r²SCAN+rVV10": [0.26, 0.26, 11.9, 12.2, 12.4], "optB88-vdW": [0.3, 0.3, 11.3, 11.7, 12.0], "RPBE": [-0.07, 0.0, 13.0, 13.1, 13.1], "log10_prefactor": 14.4}]}]}, "competing_reactions": {"fastest_steps_of_each_reactant_and_ligand": {"Ti(N(CH3)2)2Cl2*": [{"step": "Ti(N(CH3)2)2Cl2* → Ti(N(CH3)2)2Cl* + Cl*", "values": "as above"}, {"step": "Ti(N(CH3)2)2Cl2* → Ti(N(CH3)2)Cl2* + N(CH3)2*", "rev-vdW-DF2": [-0.36, 0.43, 8.3, 9.1, 9.7], "r²SCAN+rVV10": [-0.37, 0.46, 7.9, 8.8, 9.4], "optB88-vdW": [-0.39, 0.38, 8.8, 9.5, 10.0], "RPBE": [-0.53, 0.41, 8.5, 9.3, 9.8], "bonds_at_the_saddle": "Ti–N 3.33 Å", "log10_prefactor": 12.9}, {"step": "Ti(N(CH3)2)2Cl2* + Si* → Ti(N(CH3)2)2Cl* + SiCl*", "rev-vdW-DF2": [-0.22, 0.52, 6.4, 7.3, 8.0], "r²SCAN+rVV10": [-0.25, 0.61, 5.5, 6.6, 7.4], "optB88-vdW": [-0.14, 0.58, 5.8, 6.9, 7.6], "RPBE": [-0.39, 0.55, 6.2, 7.2, 7.9], "bonds_at_the_saddle": "Ti–Cl 2.37 Å, Cl–Si 2.78 Å", "log10_prefactor": 12.0}, {"step": "Ti(N(CH3)2)2Cl2* → Ti(N(CH3)2)2Cl2(g)", "rev-vdW-DF2": [1.69, 1.69, 4.0, 6.9, 8.9], "r²SCAN+rVV10": [1.89, 1.89, 1.8, 5.1, 7.4], "optB88-vdW": [1.66, 1.66, 4.2, 7.1, 9.1], "RPBE": [-0.32, 0.0, 13.0, 13.1, 13.1], "log10_prefactor": 21.7}], "SiH2I2*": [{"step": "SiH2I2* → SiH2I2(g)", "rev-vdW-DF2": [0.49, 0.49, 12.2, 12.9, 13.1], "r²SCAN+rVV10": [0.49, 0.49, 12.2, 12.9, 13.1], "optB88-vdW": [0.59, 0.59, 11.1, 12.0, 12.6], "RPBE": [-0.23, 0.0, 13.0, 13.1, 13.1], "log10_prefactor": 17.2}, {"step": "SiH2I2* → SiH2I* + I*", "note": "In DFT further bonds parted beyond its top.", "rev-vdW-DF2": [-1.62, 0.03, 12.1, 12.1, 12.1], "r²SCAN+rVV10": [-1.76, 0.05, 11.9, 11.9, 11.9], "optB88-vdW": [-1.47, 0.11, 11.2, 11.4, 11.5], "RPBE": [-1.18, 0.28, 9.5, 9.9, 10.3], "bonds_at_the_saddle": "I–Si 2.48 Å", "log10_prefactor": 12.4}, {"step": "SiH2I2* → SiHI2* + H*", "values": "as above"}], "N(CH3)2*": [{"step": "N(CH3)2* → CH3NCH2* + H*", "values": "as above"}]}, "the_precursor_alone": {"about": "One dose and purge of the precursor on the clean face at 400 °C, in rev-vdW-DF2's simulation.", "gases_given_off_less_taken_up_per_nm2": {"H2(g)": 6.6, "CH3NCH2(g)": 6.5, "Ti(N(CH3)2)2Cl2(g)": -3.8, "TiCl4(g)": 1.6, "TiCl3(g)": 0.18}, "left_on_each_nm2": {"Si*": 3.5, "C*": 2.3, "N*": 1.1, "TiCl*": 0.43}, "one_of_its_routes": "1/2 TiSi2(s) + Ti(N(CH3)2)2Cl2(g) → TiSi(s) + 1/2 TiCl4(g) + 2 CH3NCH2(g) + H2(g)", "steps": [{"step": "Ti(N(CH3)2)2Cl2(g) → Ti(N(CH3)2)2Cl2*", "values": "as above"}, {"step": "Ti(N(CH3)2)2Cl2* → Ti(N(CH3)2)2Cl* + Cl*", "values": "as above"}, {"step": "Ti(N(CH3)2)2Cl* → Ti(N(CH3)2)Cl* + N(CH3)2*", "values": "as above"}, {"step": "Ti(N(CH3)2)Cl* → Ti(N(CH3)2)* + Cl*", "rev-vdW-DF2": [0.22, 0.81, 5.2, 6.7, 7.7], "r²SCAN+rVV10": [0.25, 0.78, 5.6, 7.0, 8.0], "optB88-vdW": [0.25, 0.8, 5.4, 6.8, 7.8], "RPBE": [-0.03, 0.37, 10.0, 10.6, 11.1], "bonds_at_the_saddle": "Ti–Cl 3.12 Å", "log10_prefactor": 13.9}, {"step": "Ti(N(CH3)2)* → Ti(CH3NCH2)* + H*", "rev-vdW-DF2": [0.18, 0.99, 3.2, 4.8, 5.9], "r²SCAN+rVV10": [0.11, 1.05, 2.6, 4.3, 5.5], "optB88-vdW": [0.24, 1.05, 2.6, 4.3, 5.5], "RPBE": [0.33, 1.19, 1.1, 3.1, 4.5], "bonds_at_the_saddle": "C–H 1.79 Å", "log10_prefactor": 13.5}, {"step": "Ti(CH3NCH2)* → Ti* + CH3NCH2*", "rev-vdW-DF2": [0.4, 1.19, -0.5, 1.7, 3.2], "r²SCAN+rVV10": [0.37, 1.26, -1.2, 1.1, 2.8], "optB88-vdW": [0.44, 1.19, -0.5, 1.7, 3.2], "RPBE": [0.78, 1.58, -4.7, -1.7, 0.3], "bonds_at_the_saddle": "Ti–N 2.53 Å", "log10_prefactor": 12.2}, {"step": "N(CH3)2* → CH3NCH2* + H*", "values": "as above"}, {"step": "CH3NCH2* → CH3NCH2(g)", "times": "2", "values": "as above"}, {"step": "Ti* + Cl* → TiCl*", "times": "1/2", "rev-vdW-DF2": [-0.67, 0.54, 7.0, 8.0, 8.7], "r²SCAN+rVV10": [-0.66, 0.69, 5.4, 6.7, 7.6], "optB88-vdW": [-0.74, 0.46, 7.9, 8.7, 9.3], "RPBE": [-0.89, 0.64, 5.9, 7.1, 7.9], "bonds_at_the_saddle": "Ti–Cl 2.95 Å", "log10_prefactor": 12.8}, {"step": "TiCl* + Cl* → TiCl2*", "times": "1/2", "rev-vdW-DF2": [0.32, 0.61, 6.3, 7.5, 8.2], "r²SCAN+rVV10": [0.4, 0.54, 7.1, 8.1, 8.8], "optB88-vdW": [0.3, 0.57, 6.8, 7.8, 8.6], "RPBE": [0.35, 0.37, 8.9, 9.6, 10.1], "bonds_at_the_saddle": "Ti–Cl 3.16 Å", "log10_prefactor": 12.8}, {"step": "TiCl2* + Cl* → TiCl3*", "times": "1/2", "rev-vdW-DF2": [0.18, 0.63, 5.9, 7.1, 7.9], "r²SCAN+rVV10": [0.18, 0.71, 5.0, 6.3, 7.3], "optB88-vdW": [0.02, 0.45, 7.8, 8.6, 9.2], "RPBE": [0.4, 0.49, 7.4, 8.3, 9.0], "bonds_at_the_saddle": "Ti–Cl 3.35 Å", "log10_prefactor": 12.6}, {"step": "TiCl3* + Cl* → TiCl4*", "times": "1/2", "rev-vdW-DF2": [1.39, 1.39, -0.5, 2.0, 3.7], "r²SCAN+rVV10": [1.55, 1.55, -1.8, 0.9, 2.8], "optB88-vdW": [1.29, 1.31, -0.1, 2.3, 4.0], "RPBE": [0.34, 0.88, 4.5, 6.1, 7.2], "bonds_at_the_saddle": "Ti–Cl 2.37 Å", "log10_prefactor": 14.3}, {"step": "TiCl4* → TiCl4(g)", "times": "1/2", "rev-vdW-DF2": [0.44, 0.44, 11.6, 12.2, 12.6], "r²SCAN+rVV10": [0.45, 0.45, 11.5, 12.1, 12.5], "optB88-vdW": [0.56, 0.56, 10.3, 11.2, 11.7], "RPBE": [-0.24, 0.0, 13.0, 13.1, 13.1], "log10_prefactor": 16.1}, {"step": "2 H* → H2*", "values": "as above"}, {"step": "H2* → H2(g)", "values": "as above"}, {"step": "Ti* → Ti(s)", "times": "1/2", "values": "as above"}, {"step": "TiSi2(s) → TiSi(s) + Si*", "reaction_energy_eV": {"rev-vdW-DF2": 0.1, "r²SCAN+rVV10": 0.0, "optB88-vdW": -0.03, "RPBE": 0.07}}, {"step": "1/2 Ti(s) + Si* → 1/2 TiSi2(s)", "values": "as above"}]}, "by_thermodynamics": {"about": "Each reactant's most favourable overall reaction by itself or with the film, whatever its rate, among the calculated solids and this network's gases, by rev-vdW-DF2's free energy at 300 °C.", "Ti(N(CH3)2)2Cl2": {"reaction": "11/6 TiSi2(s) + Ti(N(CH3)2)2Cl2(g) → 11/3 SiC(s) + 1/3 TiC(s) + 2 TiN(s) + 1/2 TiCl4(g) + 6 H2(g)", "electronic energy, and free energy at 200, 300 and 400 °C with each gas at 1 bar, in eV": {"rev-vdW-DF2": [-4.0, -7.86, -8.39, -8.93], "r²SCAN+rVV10": [-4.29, -8.15, -8.68, -9.22], "optB88-vdW": [-4.66, -8.53, -9.05, -9.59], "RPBE": [-1.67, -5.54, -6.07, -6.61]}, "agreement": "The functionals agree on the sign at 300 °C, where they differ by up to 2.98 eV, or 37% of its mean size."}, "SiH2I2": {"reaction": "1/2 TiSi2(s) + SiH2I2(g) → 2 Si(s) + 1/2 TiI4(g) + H2(g)", "electronic energy, and free energy at 200, 300 and 400 °C with each gas at 1 bar, in eV": {"rev-vdW-DF2": [-0.34, -0.53, -0.57, -0.6], "r²SCAN+rVV10": [-0.32, -0.51, -0.55, -0.59], "optB88-vdW": [-0.55, -0.74, -0.78, -0.82], "RPBE": [-0.18, -0.37, -0.41, -0.44]}, "agreement": "The functionals agree on the sign at 300 °C, where they differ by up to 0.37 eV, or 64% of its mean size."}}, "decomposition_in_the_gas": {"method": "Single points in Gaussian bases in our DFT code, on PBE0-D3(BJ) structures, for the single steps that a search with the learned potential OrbMol-v2 found likeliest. Saddles have transition-state theory's rates, and bonds that break without one a ceiling, from rejoining at every collision. The rates are for 10 Pa of the vapour in 100 Pa of N2, and are forward ones alone, so less is lost where the products rejoin. Surfaces, chains and routes of several steps aren't counted, and can be far faster. Against 5 measured rates of silanes' and aluminium alkyls' eliminations at high pressure, the rates were off by a mean factor of 18.1 in ωB97M-V, 19.8 in PBE0-D3(BJ) and 86.0 in r²SCAN-D4. As free-energy barriers, in ωB97M-V, 8 differences between them of over 0.2 eV (0.68 on average) were 29% off, and 100% had the right sign. So ωB97M-V missed our pass mark (tenfold, with differences under 50% off and 85% right in sign). No transition metal's rate was checked, nor the slowing at low pressure. These rates aren't in the simulation.", "Ti(N(CH3)2)2Cl2": {"fastest_at_400_°C": "Ti(N(CH3)2)2Cl2 → Ti(CH3NCH2)Cl2 + HN(CH3)2", "log10 of the calculated channels' forward rate per second at 200, 300 and 400 °C": {"ωB97M-V": [-5.5, -2.4, -0.1], "PBE0-D3(BJ)": [-4.7, -1.2, 0.9], "r²SCAN-D4": [-6.1, -1.7, 0.5], "ωB97M(2)": [-5.4, -2.3, -0.1], "CCSD(T)": [-5.7, -2.2, 0.0]}}, "SiH2I2": {"fastest_at_400_°C": "SiH2I2 → SiHI + HI", "log10 of the calculated channels' forward rate per second at 200, 300 and 400 °C": {"ωB97M-V": [-13.2, -8.7, -5.7], "PBE0-D3(BJ)": [-14.2, -9.5, -6.2], "r²SCAN-D4": [-14.1, -9.3, -6.1], "ωB97M(2)": [-13.8, -9.3, -6.1], "CCSD(T)": [-13.5, -9.0, -5.8]}}}}, "simulated_growth": {"about": "Simulated every 25 °C. Growth is the metal's atoms a nm² in the last cycle, and counts from 0.15. It's unlimited, as in chemical vapour deposition, if it's over 30 or if a dose of the precursor by itself still deposits over a quarter as much after 200 to 1,900 s of it, on the shared steps, which lack any traps or routes that this cycle's add. That deposit may then still be changing, by tenfold or more. What one reactant deposits otherwise is named at about that share, and etching is a net loss of the metal. Such rates assume an endless supply of gas. Self-limited growth needn't be saturated, since the cycle may clear the residues that stop a reactant by itself. A window is where growth is self-limited, the metal's share of the deposit is within 9 at.% of the film's, the precursor doesn't go on depositing with its residues, and no foreign solid is named. One is named only if it's favoured at the end of every dose (in unlimited growth, of the precursor's), among the elements and the incomplete set of compounds, nearly all binary, that were calculated. The face also has to hold over one atom a nm² of each of its foreign elements, even if only in whole ligands, so a solid may be favoured within a window too. Of several, the one that gains most for each of its atoms is named, though another may be more stable. All four functionals put every checked deposition from a halide, a carbonyl or RuO4 too far uphill, by about half of its enthalpy's mean size, so a lack of growth, or etching, may be false even where they agree.", "doubt": "Any metal from the precursor by itself grows at this compound face's rates, though it would soon cover the face, so such growth may be false. The precursor's carbon has no sink in the model's main runs, so any that stays shuts the face, and limits the growth by assumption. A lack of deposition by the precursor alone, or a window's upper end, is therefore no sign that it's stable. In the other limit, if its carbon can also become graphite with no barrier, which may be too easy, the precursor alone first goes on depositing at 175 °C in rev-vdW-DF2. Only bare C atoms and chains become graphite, so any other fragments can jam the face, and delay that by over 100 K. ", "rev-vdW-DF2": {"outcomes": {"50 to 75 °C": "no growth of TiSi2, with solid TiN favoured", "100 to 175 °C": "no growth of TiSi2, with solid C favoured", "200 to 225 °C": "no growth of TiSi2, with solid Si3N4 favoured", "250 °C": "no growth of TiSi2, with solid C favoured", "275 °C": "no growth of TiSi2, with solid C favoured; the precursor by itself deposits more if its residues can form TiC", "300 to 400 °C": "no growth of TiSi2, with solid Si3N4 favoured; the precursor by itself deposits more if its residues can form TiC", "425 to 650 °C": "no growth of TiSi2, with solid SiC favoured; the precursor by itself deposits more if its residues can form TiC"}, "°C": [100, 150, 200, 250, 300, 350, 400], "Ti in a cycle": [0, 0, 0, 0.0074, 0.017, 0.028, 0.057], "Si in a cycle": [0, 0.0056, 0, 0.015, 0.033, 0.055, 0.11], "Ti from the precursor alone, with no sink for its carbon": [0, 0.018, 0.011, 0.006, 0.0079, 0.0077], "the same if its residues can form solids": [0, 0.015, 0.06, 0.38, 4.2, 14], "Ti from the precursor alone, if its residues can form solids, and its carbon graphite, with no barrier": [0, 0.057, 0.075, 0.14, 0.98, 10, 40], "still_changing_in_the_last_cycle": "275 to 300 and 425 to 650 °C", "C left in broken ligands by its first dose": [8.8, 7.8, 6.6, 4.4, 2.3, 2.3, 2.3], "at_400_°C_where_the_cycles_give_no_growth": {"left_on_each_nm2": {"Si*": 13, "C*": 2.8, "N*": 1.0, "SiI*": 0.12}, "most_limiting_step": "Ti(N(CH3)2)2Cl2* → Ti(N(CH3)2)2Cl* + Cl*, in the dose and purge of Ti(N(CH3)2)2Cl2. Its barrier on the bare face is 0.13 eV. Made ten times faster both ways, it raises the growth a few cycles later from 0.057 to 0.22, the most of 23 tried that pile up no residue. Over the last 20 of 200 more cycles the mean growth is 0.14 with that haste, and 0.044 without."}}, "r²SCAN+rVV10": {"outcomes": {"50 to 125 °C": "no growth of TiSi2, with solid TiN favoured", "150 to 200 °C": "no growth of TiSi2, with solid Si3N4 favoured", "225 to 250 °C": "no growth of TiSi2, with solid TiN favoured", "275 to 300 °C": "no growth of TiSi2, with solid Si3N4 favoured", "325 to 400 °C": "no growth of TiSi2, with solid Si3N4 favoured; the precursor by itself deposits more if its residues can form TiC", "425 to 450 °C": "self-limited growth, with solid Si3N4 favoured; the precursor by itself deposits more if its residues can form TiC", "475 to 625 °C": "self-limited growth, with solid SiC favoured; the precursor by itself deposits more if its residues can form TiC", "650 °C": "no growth of TiSi2, with solid SiC favoured; the precursor by itself deposits more if its residues can form TiC"}, "°C": [100, 150, 200, 250, 300, 350, 400], "Ti in a cycle": [0, 0, 0, 0, 0.017, 0.056], "Si in a cycle": [0.0092, 0, 0, 0.013, 0.033, 0.11, 0.26], "Ti from the precursor alone, with no sink for its carbon": [0, 0, 0.025, 0, 0, 0, 0.0097], "the same if its residues can form solids": [0, 0, 0.025, 0.043, 0.12, 0.56, 4.9], "Ti from the precursor alone, if its residues can form solids, and its carbon graphite, with no barrier": [0, 0, 0.074, 0, 0.36, 2.1, 12], "still_changing_in_the_last_cycle": "150 to 200, 250, 350 to 375 and 475 to 650 °C", "earlier_cycles_that_did_grow_where_the_last_doesn't,_if_ten_or_more": {"375 °C": 13, "400 °C": 48}, "C left in broken ligands by its first dose": [5.7, 9.2, 8.6, 5.2, 2.6, 2.3, 2.3], "at_400_°C_where_the_cycles_give_no_growth": {"left_on_each_nm2": {"Si*": 6.2, "C*": 3.1, "SiN(CH3)2*": 2.0, "N*": 1.4}, "most_limiting_step": "Ti(N(CH3)2)2Cl2* → Ti(N(CH3)2)2Cl* + Cl*, in the dose and purge of Ti(N(CH3)2)2Cl2. Its barrier on the bare face is 0.03 eV. Made ten times faster both ways, it raises the growth a few cycles later from 0.13 to 0.24, the most of 20 tried that pile up no residue. Over the last 20 of 200 more cycles the mean growth is 0.19 with that haste, and 0.12 without."}}, "optB88-vdW": {"outcomes": {"50 to 100 °C": "no growth of TiSi2, with solid TiN favoured", "125 to 250 °C": "no growth of TiSi2, with solid Si3N4 favoured", "275 to 450 °C": "no growth of TiSi2, with solid Si3N4 favoured; the precursor by itself deposits more if its residues can form TiC", "475 to 525 °C": "no growth of TiSi2, with solid SiC favoured; the precursor by itself deposits more if its residues can form TiC", "550 to 600 °C": "self-limited growth, with solid SiC favoured; the precursor by itself deposits more if its residues can form TiC", "625 to 650 °C": "no growth of TiSi2, with solid SiC favoured; the precursor by itself deposits more if its residues can form TiC"}, "°C": [100, 150, 200, 250, 300, 350, 400], "Ti in a cycle": [0, 0, 0, 0, 0.023, 0.031, 0.049], "Si in a cycle": [0, 0, 0, 0.0098, 0.046, 0.062, 0.097], "Ti from the precursor alone, with no sink for its carbon": [0, 0.02, 0.015, 0, 0.023, 0.02, 0.011], "the same if its residues can form solids": [0, 0.024, 0.022, 0.051, 0.93, 4.8, 22], "Ti from the precursor alone, if its residues can form solids, and its carbon graphite, with no barrier": [0, 0.027, 0.014, 0.15, 2.1, 12, 57], "still_changing_in_the_last_cycle": "300 to 400 and 475 to 650 °C", "C left in broken ligands by its first dose": [6.9, 7.3, 5.6, 5.2, 2.4, 2.3, 2.3], "at_400_°C_where_the_cycles_give_no_growth": {"left_on_each_nm2": {"Si*": 13, "C*": 2.7, "N*": 1.3}, "most_limiting_step": "Ti(N(CH3)2)2Cl2* → Ti(N(CH3)2)2Cl* + Cl*, in the dose and purge of Ti(N(CH3)2)2Cl2. Its barrier on the bare face is 0.13 eV. Made ten times faster both ways, it raises the growth a few cycles later from 0.049 to 0.23, the most of 24 tried that pile up no residue. Over the last 20 of 200 more cycles the mean growth is 0.17 with that haste, and 0.044 without."}}, "RPBE": {"outcomes": {"50 to 650 °C": "no growth of TiSi2"}, "°C": [100, 150, 200, 250, 300, 350, 400], "Ti in a cycle": [0, 0, 0, 0, 0, 0, 0], "Si in a cycle": [0, 0, 0, 0, 0, 0, 0], "Ti from the precursor alone, with no sink for its carbon": [0, 0, 0, 0, 0, 0, 0], "Ti from the precursor alone, if its residues can form solids, and its carbon graphite, with no barrier": [0, 0, 0, 0, 0, 0, 0], "C left in broken ligands by its first dose": [0, 0, 0, 0, 0, 0, 0], "at_400_°C_where_the_cycles_give_no_growth": {"left_on_each_nm2": {"Si*": 3.8}}}, "rev-vdW-DF2, if every adsorbate crowds every other": {"50 to 100 °C": "no growth of TiSi2, with solid TiN favoured", "125 °C": "no growth of TiSi2, with solid SiC favoured", "150 to 325 °C": "no growth of TiSi2, with solid C favoured", "350 to 375 °C": "no growth of TiSi2, with solid SiC favoured", "400 to 500 °C": "no growth of TiSi2", "525 to 650 °C": "no growth of TiSi2; the precursor by itself deposits more if its residues can form TiC"}, "rev-vdW-DF2, if a metal atom can join or leave the film with one halogen, as at a kink": {"50 to 125 °C": "no growth of TiSi2, with solid TiN favoured", "150 to 175 °C": "no growth of TiSi2, with solid C favoured", "200 to 225 °C": "no growth of TiSi2, with solid Si3N4 favoured", "250 °C": "no growth of TiSi2, with solid C favoured", "275 to 300 °C": "no growth of TiSi2, with solid C favoured; the precursor by itself deposits more if its residues can form TiC", "325 to 400 °C": "no growth of TiSi2, with solid Si3N4 favoured; the precursor by itself deposits more if its residues can form TiC", "425 to 650 °C": "no growth of TiSi2, with solid SiC favoured; the precursor by itself deposits more if its residues can form TiC"}}, "one_simulated_cycle": {"about": "Cycle 100 of rev-vdW-DF2's simulation at 400 °C, on each nm². Only the largest amounts are given.", "doses": [{"dose": "Ti(N(CH3)2)2Cl2", "gases_given_off_less_taken_up": {"CH3NCH2(g)": 0.36, "Ti(N(CH3)2)2Cl2(g)": -0.22, "SiCl2(g)": 0.2, "H2(g)": 0.18, "TiCl4(g)": 0.011, "SiI2(g)": 0.0087}, "left_after_its_purge": {"Si*": 12, "C*": 2.8, "N*": 1.0, "SiI*": 0.098, "SiN(CH3)2*": 0.081, "I*": 0.06}, "change_in_solids": {"TiSi2(s)": 0.21}}, {"dose": "SiH2I2", "gases_given_off_less_taken_up": {"H2(g)": 0.67, "SiH2I2(g)": -0.62, "SiI2(g)": 0.3, "TiI4(g)": 0.15, "CH3NCH2(g)": 0.08, "I(g)": 0.0062}, "left_after_its_purge": {"Si*": 13, "C*": 2.8, "N*": 1.0, "SiI*": 0.12, "I*": 0.061}, "change_in_solids": {"TiSi2(s)": -0.15}}]}, "simulated_window_up_to_400_°C": {"rev-vdW-DF2": "none", "r²SCAN+rVV10": "none", "optB88-vdW": "none", "RPBE": "none", "agreement": "No functional has one.", "rev-vdW-DF2, if every adsorbate crowds every other": "none", "rev-vdW-DF2, if a metal atom can join or leave the film with one halogen, as at a kink": "none"}}